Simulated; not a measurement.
{"formula": "ScZrMo2C3", "space_group": "Cm", "property": "orbital make-up of the electronic states", "method": {"name": "r²SCAN, with Löwdin's projections of the states", "program": "our DFT code", "known_error": "In our tests on 61 crystals, our DFT code and VASP agreed within 0.05 eV on a centre and 1 point on a share nine times in ten, but another choice of orbitals often changes a share by 10 to 60% of itself, and typically moves a centre by 0.1 eV, or by 0.3 for an early metal's d and 0.7 for a metal's p."}, "notes": ["Our DFT code projects the states on free atoms' orbitals, made orthogonal by Löwdin's method, and our own script averages over energy, so counts and shares are approximate.", "A shell's centre is the mean energy of the middle 80% of its filled states, over all its element's atoms, and its marks are the means around their 10% and 90% points. Its count includes its share of the bonds, so a formally empty shell has one too.", "Energies are from the Fermi level, and states are counted down to −17 eV. A shell may have gaps between its marks, so its centre is a mean and needn't be a level. Weight in a distant band can pull a mark far out, and the centre too.", "Densities of states are of both spins, and are converged to about 5%, except beside narrow peaks and in dips. Those at the Fermi level are averaged over about 0.1 eV, so beside a steep edge they take in its tail.", "The rest of the states lies in shells that aren't named, such as most elements' outer s, or in no orbital, as between the atoms. Most metals' empty p shells aren't projected on, so their neighbours' counts and shares take in part of that weight.", "The d shell of Sc is wide enough to take in part of the neighbours' states, so its weight in the filled states and at the Fermi level can be too high."], "structure": {"cell": {"a": 11.203, "b": 3.243, "c": 5.451, "beta": 112.07}, "sites": [["Sc", "2a", 0, 0, 0], ["Zr", "2a", 0.2425, 0, 0.6182], ["Mo", "2a", 0.4752, 0, 0.4498], ["Mo", "2a", 0.7621, 0, 0.155], ["C", "2a", 0.3528, 0, 0.0514], ["C", "2a", 0.6201, 0, 0.3054], ["C", "2a", 0.8873, 0, 0.5618]], "relaxed_in": "r²SCAN", "starting_structure": "a calculated one from the Open Quantum Materials Database"}, "values": {"filled_shells": {"Sc 3d": {"electrons_per_atom": 1.8, "centre_eV": -2.9, "lower_mark_eV": null, "upper_mark_eV": -0.7}, "Zr 4d": {"electrons_per_atom": 2.9, "centre_eV": null, "lower_mark_eV": null, "upper_mark_eV": -0.8}, "Mo 4d": {"electrons_per_atom": 5.0, "centre_eV": -3.54, "lower_mark_eV": null, "upper_mark_eV": -0.9}, "C 2p": {"electrons_per_atom": 3.2, "centre_eV": -4.08, "lower_mark_eV": -5.7, "upper_mark_eV": -1.9}}, "states_at_the_fermi_level_per_eV_per_atom": 0.36, "mean_states_per_eV_per_atom_in_ranges_from_the_fermi_level": {"−1.5 to 0 eV": 0.41, "−0.3 to 0 eV": 0.38, "0 to 0.3 eV": 0.33, "0 to 1.5 eV": 0.44}, "shares_at_the_fermi_level_percent": {"Mo 4d": 46, "Zr 4d": 18, "C 2p": 17, "Sc 3d": 14, "the rest": 5}, "states_at_the_fermi_level_per_eV_per_atom_of_its_element": {"Sc 3d": 0.34, "Zr 4d": 0.44, "Mo 4d": 0.57, "C 2p": 0.14}}, "ground_state": {"method": "r²SCAN", "program": "our DFT code", "energy_above_hull_meV_per_atom": 67, "magnetic_order": "none"}, "notes_on_the_results": {"notes": ["Part of Zr 4d lies far down, among the s bands, which pull its lower mark down to −8.8 eV, and can pull its centre too, which comes out at −3.17 eV, so neither is given as a value.", "Part of Sc 3d lies far down, among the s bands, which pull its lower mark down to −8.4 eV, so that isn't given as a value.", "Part of Mo 4d lies far down, among the s bands, which pull its lower mark down to −8.1 eV, so that isn't given as a value.", "Within 1.5 eV of the Fermi level the density of states, per eV and atom and averaged over about 0.1 eV, is highest (0.77) at −1.45 eV. It stays above half of that from −2.23 to −0.98 eV, which reaches beyond those 1.5 eV. Within 1.5 eV of the Fermi level it is lowest (0.26) at −0.75 eV."]}, "run_times": {"this_property": ["Our DFT code, r²SCAN single point with density of states (7 atoms, 847 k-points, 5,733-point k-mesh for the density of states): 35 s on 16 vCPUs (AMD EPYC)."]}}